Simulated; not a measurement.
{"formula": "MgFe(CO3)2", "space_group": "P-1", "property": "quasiparticle band gap", "method": {"name": "G₀W₀ from r²SCAN, without phonons or spin–orbit coupling, but for the values that name the coupling", "program": "VASP 6.6.1", "known_error": "In our tests on 16 magnetic insulators of 3d metals, G₀W₀ from r²SCAN missed the measured gap, mostly an optical one, by 0.35 eV on average and by 1.1 at worst, and was usually too narrow."}, "notes": ["The d orbitals of Fe are filled as in the ground state, but neither r²SCAN nor G₀W₀ has a U.", "Whether the gap is direct is judged in the zone of the magnetic cell, which is twice as large as the crystal's primitive cell and folds its bands.", "Excitations within a partly filled d shell can absorb light far below this gap.", "VASP gives the quasiparticle levels, in the ground state's magnetic order, and our own scripts extrapolate them in k-points and basis and interpolate them between k-points.", "The remaining notes are on the crystal's structure and ground state.", "The crystal's structure is within 0.1 Å of space group R-3.", "r²SCAN+U can choose the wrong magnetic order, or give one to a crystal that really has none.", "With a U, an order of the d orbitals can distort a crystal far more than it really does."], "caution": "Some of these results are doubtful; see the notes after them.", "values": {"band_gap_eV": 4.41, "gap_type": "direct, or nearly so", "least_direct_gap_eV": 4.41, "numerical_error_eV": 0.15, "band_gap_with_spin_orbit_eV": 4.41, "band_gap_in_r²SCAN_eV": 1.24, "quasiparticle_weight_at_valence_top": 0.72, "quasiparticle_weight_at_conduction_bottom": 0.73}, "structure": {"cell": {"a": 4.648, "b": 4.678, "c": 5.712, "alpha": 90.54, "beta": 113.68, "gamma": 119.73}, "sites": [["Mg", "1a", 0, 0, 0], ["Fe", "1g", 0, 0.5, 0.5], ["C", "2i", 0.496, 0.7484, 0.2454], ["O", "2i", 0.2249, 0.2449, 0.7552], ["O", "2i", 0.2246, 0.4709, 0.2464], ["O", "2i", 0.4863, 0.0179, 0.2447]], "relaxed_in": "r²SCAN+U (U = 2.5 eV on Fe)", "starting_structure": "a calculated one from the Materials Project"}, "ground_state": {"method": "r²SCAN+U", "program": "our DFT code", "energy_above_hull_meV_per_atom": 0, "band_gap_eV": 3.35, "magnetic_order": "antiferromagnetic", "kind_of_order_is_decided_in_this_method": false}, "notes_on_the_results": {"notes": ["Other k-points, in another valley or along a flat band, lie so near an edge in energy that whether the gap is direct is too close to tell.", "By their charge within the atoms' spheres, the states at the top are 85% Fe d, and those at the bottom 76% Fe d. In these runs r²SCAN's own gap is 1.24 eV. The electrons' permittivity ε∞, in the RPA on r²SCAN's orbitals, is 2.9 on the finest mesh. The quasiparticles' weights Z are 0.72 at the top and 0.73 at the bottom.", "Convergence: meshes of 8 and 12 k-points, with the screening and the empty bands cut off at 100 eV, put the two edge states 4.54 eV apart. Extrapolating the mesh changes that by +0.03 eV, and extrapolating the basis by −0.15 eV. These steps are numerical, and only their sum is G₀W₀'s gap. The basis's effect was found on a coarse mesh, with cutoffs of up to 310 eV, and carried to these states by a fit on their orbitals. The gap's numerical error is about ±0.15 eV, mostly from the k-mesh.", "With spin–orbit coupling and the spins along c, the gap is 4.41 eV. The shifts are those of like states in self-consistent r²SCAN+U, at the edges' k-points and others near them in energy. That run has a U of 4 eV, starts from the collinear filling of the d orbitals, and tries no other.", "The remaining notes are on the crystal's structure and ground state.", "The crystal's relaxation began in space group R-3 with 10 atoms in the primitive cell, and didn't keep that symmetry.", "The magnetic order is undecided, since the lowest states are too close to rank with confidence.", "The gap depends on the order: in r²SCAN+U and on the same k-points, another state, with a net moment of 4.0 μB per formula unit, has a gap that is 0.20 eV narrower."]}, "run_times": {"this_property": ["Our DFT code, r²SCAN+U single point with band energies (20 atoms, 216 k-points, bands at 5 k-points, spin-polarised): 28 s on 16 vCPUs (Intel Xeon)."]}}